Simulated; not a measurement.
{"formula": "Pb3Zn3WO6(PO4)2", "space_group": "P321", "property": "phonon spectrum", "method": {"name": "harmonic phonons by finite displacements in r²SCAN", "program": "The DFT code for the forces and phonopy 4.13 for the dynamical matrices, with our own scripts for the force constants, their interpolation and the sums", "known_error": "In our tests of r²SCAN on insulators without moments, the highest optical frequency at Γ, without any longitudinal shift, was typically 1.3% from the measured one (91 crystals) and the entropy at 298 K 1.2% (62), with nine in ten within about 6 and 4%, but one soft polar mode was 30% too low. Those tests had phonopy's usual interpolation, and not this one, which hasn't been tested against measurement. It's least sure for the softest sound waves, which it can make too stiff or too soft, and so for the displacements, above all in layers, chains or molecules."}, "notes": ["The force constants are from frozen waves at 4 distinct wavevectors, on a superlattice that is at least 10 Å across.", "The LO–TO splitting is from Born charges and ε∞ found by perturbation theory with r²SCAN.", "The optical frequencies at Γ are without the shift of the longitudinal modes.", "The sums over the modes are given whether or not the crystal survives to each temperature, and leave out anharmonicity and thermal expansion.", "An instability between the calculated wavevectors could be missed, as could a weak one to a uniform strain.", "The Debye temperature is that of a Debye spectrum with the same mean frequency, and can lie far from the usual one, which rests on the sound waves.", "The vibrations are calculated without spin–orbit coupling, which can shift them with such heavy atoms.", "The remaining notes are on the crystal's structure and ground state.", "In a wide-gap oxide of Ti, V, Nb, Ta, Mo or W, the gap in r²SCAN is typically 0 to 15% below the measured edge of absorption, by our tests.", "With spin–orbit coupling a gap in r²SCAN is usually too narrow, so it needn't be nearer the real one than the gap without."], "values": {"has_imaginary_modes": false, "highest_frequency_cm-1": 1114, "optical_frequencies_at_gamma_cm-1": [33, 33, 54, 57, 57, 71, 78, 80, 80, 82, 100, 100, 116, 118, 118, 120, 136, 136, 153, 154, 154, 159, 192, 193, 193, 205, 209, 209, 242, 242, 270, 272, 282, 282, 289, 289, 418, 418, 432, 432, 443, 443, 462, 498, 498, 536, 536, 547, 557, 566, 566, 596, 598, 615, 615, 672, 672, 808, 947, 948, 977, 977, 999, 999, 1054, 1068], "highest_longitudinal_frequency_at_gamma_cm-1": 1105, "frequencies_at_zone_boundary_cm-1": {"M": [25, 37, 40, 46, 50, 51, 56, 63, 69, 73, 74, 91, 96, 99, 99, 119, 123, 125, 130, 134, 135, 143, 153, 158, 174, 182, 183, 196, 204, 211, 215, 260, 263, 263, 264, 277, 289, 299, 303, 423, 424, 433, 435, 442, 445, 462, 503, 521, 537, 545, 560, 564, 568, 570, 588, 596, 622, 629, 672, 693, 807, 947, 947, 973, 985, 1003, 1031, 1059, 1063], "L": [30, 42, 49, 50, 54, 54, 60, 67, 68, 84, 85, 91, 94, 97, 110, 115, 116, 123, 126, 133, 139, 141, 147, 149, 151, 153, 187, 190, 200, 207, 214, 251, 257, 259, 271, 277, 278, 310, 317, 421, 422, 426, 440, 442, 444, 467, 492, 500, 535, 541, 542, 544, 547, 589, 600, 618, 620, 635, 672, 676, 814, 946, 947, 972, 984, 993, 1005, 1078, 1090], "A": [31, 31, 51, 51, 54, 60, 60, 64, 65, 83, 83, 90, 97, 100, 100, 115, 115, 118, 131, 131, 135, 135, 142, 154, 162, 162, 180, 193, 193, 202, 230, 258, 258, 262, 273, 273, 274, 309, 309, 421, 421, 430, 430, 444, 444, 468, 494, 494, 536, 542, 542, 545, 545, 577, 615, 615, 616, 659, 668, 668, 814, 946, 947, 971, 971, 1002, 1002, 1067, 1114]}, "dispersion_cm-1": {"(ζ, 0, 0)": {"ζ = 0": [0, 0, 0, 33, 34, 54, 57, 58, 71, 78, 80, 82, 94, 100, 103, 116, 118, 118, 120, 136, 153, 153, 154, 159, 174, 192, 193, 199, 205, 209, 209, 242, 264, 270, 272, 282, 285, 289, 305, 418, 427, 432, 432, 443, 444, 461, 498, 527, 536, 547, 552, 557, 566, 577, 596, 598, 615, 632, 672, 698, 808, 947, 948, 977, 988, 999, 1029, 1054, 1068], "ζ = 1/4*": [19, 24, 35, 37, 42, 53, 56, 62, 69, 76, 80, 88, 93, 96, 104, 114, 119, 121, 121, 135, 148, 152, 154, 156, 175, 187, 192, 195, 202, 208, 214, 250, 264, 267, 269, 279, 287, 293, 304, 420, 426, 432, 434, 442, 444, 462, 500, 525, 537, 546, 556, 561, 565, 574, 593, 597, 618, 631, 672, 695, 808, 947, 947, 975, 987, 1002, 1030, 1056, 1066], "ζ = 1/2": [25, 37, 40, 46, 50, 51, 56, 63, 69, 73, 74, 91, 96, 99, 99, 119, 123, 125, 130, 134, 135, 143, 153, 158, 174, 182, 183, 196, 204, 211, 215, 260, 263, 263, 264, 277, 289, 299, 303, 423, 424, 433, 435, 442, 445, 462, 503, 521, 537, 545, 560, 564, 568, 570, 588, 596, 622, 629, 672, 693, 807, 947, 947, 973, 985, 1003, 1031, 1059, 1063]}, "(ζ, ζ, 0)": {"ζ = 0": [0, 0, 0, 33, 34, 54, 57, 58, 71, 78, 80, 82, 94, 100, 103, 116, 118, 118, 120, 136, 153, 153, 154, 159, 174, 192, 193, 199, 205, 209, 209, 242, 264, 270, 272, 282, 285, 289, 305, 418, 427, 432, 432, 443, 444, 461, 498, 527, 536, 547, 552, 557, 566, 577, 596, 598, 615, 632, 672, 698, 808, 947, 948, 977, 988, 999, 1029, 1054, 1068], "ζ = 1/3*": [22, 39, 39, 45, 51, 51, 60, 65, 65, 82, 88, 88, 96, 99, 99, 122, 126, 126, 131, 131, 132, 133, 157, 157, 179, 179, 179, 202, 202, 212, 212, 259, 260, 267, 267, 274, 294, 298, 298, 422, 427, 427, 443, 443, 443, 463, 513, 513, 532, 545, 565, 565, 565, 572, 592, 592, 626, 626, 681, 681, 807, 947, 947, 969, 997, 997, 1030, 1061, 1061], "ζ = 1/2": [25, 37, 40, 46, 50, 51, 56, 63, 69, 73, 74, 91, 96, 99, 99, 119, 123, 125, 130, 134, 135, 143, 153, 158, 174, 182, 183, 196, 204, 211, 215, 260, 263, 263, 264, 277, 289, 299, 303, 423, 424, 433, 435, 442, 445, 462, 503, 521, 537, 545, 560, 564, 568, 570, 588, 596, 622, 629, 672, 693, 807, 947, 947, 973, 985, 1003, 1031, 1059, 1063]}, "(0, 0, ζ)": {"ζ = 0": [0, 0, 0, 33, 33, 57, 57, 67, 71, 78, 80, 80, 82, 100, 100, 116, 118, 118, 120, 136, 136, 154, 154, 159, 191, 192, 193, 193, 209, 209, 223, 242, 242, 270, 276, 282, 282, 289, 289, 418, 418, 432, 432, 443, 443, 472, 498, 498, 536, 536, 547, 566, 566, 596, 598, 615, 615, 650, 672, 672, 808, 947, 948, 977, 977, 999, 999, 1068, 1105], "ζ = 1/4*": [20, 31, 43, 46, 56, 57, 57, 66, 72, 77, 86, 88, 89, 91, 107, 118, 119, 120, 125, 131, 139, 140, 156, 156, 156, 180, 185, 197, 200, 202, 226, 250, 258, 265, 272, 277, 280, 292, 307, 416, 424, 427, 428, 444, 450, 470, 494, 496, 538, 539, 542, 549, 561, 580, 612, 612, 621, 656, 661, 677, 811, 946, 948, 973, 976, 999, 1001, 1068, 1109], "ζ = 1/2": [31, 31, 51, 51, 54, 60, 60, 64, 65, 83, 83, 90, 97, 100, 100, 115, 115, 118, 131, 131, 135, 135, 142, 154, 162, 162, 180, 193, 193, 202, 230, 258, 258, 262, 273, 273, 274, 309, 309, 421, 421, 430, 430, 444, 444, 468, 494, 494, 536, 542, 542, 545, 545, 577, 615, 615, 616, 659, 668, 668, 814, 946, 947, 971, 971, 1002, 1002, 1067, 1114]}}, "density_of_states": {"bin_width_cm-1": 100, "percent_of_modes": [20, 22, 13, 2, 12, 11, 7, 0, 1, 7, 5, 0]}, "mean_frequency_cm-1": 374, "mean_frequency_by_element_cm-1": {"Pb": 72, "Zn": 186, "W": 178, "P": 621, "O": 457}, "debye_temperature_of_the_mean_frequency_K": 717, "widest_gap_cm-1": 132, "branch_groups": [{"branches": 31, "range_cm-1": [0, 230], "kinetic_energy_percent": {"O": 37, "Pb": 29, "Zn": 22}}, {"branches": 8, "range_cm-1": [242, 317], "kinetic_energy_percent": {"O": 71, "Zn": 18}}, {"branches": 6, "range_cm-1": [416, 450], "kinetic_energy_percent": {"O": 95}}, {"branches": 1, "range_cm-1": [461, 472], "kinetic_energy_percent": {"O": 94}}, {"branches": 14, "range_cm-1": [488, 698], "kinetic_energy_percent": {"O": 85, "P": 12}}, {"branches": 1, "range_cm-1": [807, 814], "kinetic_energy_percent": {"O": 99}}, {"branches": 2, "range_cm-1": [946, 948], "kinetic_energy_percent": {"O": 99}}, {"branches": 4, "range_cm-1": [969, 1031], "kinetic_energy_percent": {"O": 60, "P": 40}}, {"branches": 2, "range_cm-1": [1054, 1114], "kinetic_energy_percent": {"O": 56, "P": 44}}], "zero_point_energy_meV_per_atom": 69.5, "vibrational_free_energy_meV_per_atom": {"50 K": 69, "100 K": 66, "200 K": 52, "298 K": 30, "600 K": -70, "1000 K": -258}, "vibrational_entropy_J_per_K_mol_atoms": {"50 K": 3.5, "100 K": 8.8, "200 K": 17.5, "298 K": 24.3, "600 K": 38.8, "1000 K": 50.8}, "isochoric_heat_capacity_J_per_K_mol_atoms": {"50 K": 5.5, "100 K": 10.0, "200 K": 15.3, "298 K": 18.5, "600 K": 22.6, "1000 K": 24.0}, "isochoric_specific_heat_at_298_K_J_per_g_K": 0.331, "mean_on_site_force_constant_N_per_m": {"Pb": 95, "Zn": 179, "W": 573, "P": 957, "O": 272}, "rms_displacement_along_one_axis_at_298_K_Å": {"Pb": 0.118, "Zn": 0.093, "W": 0.085, "P": 0.086, "O": 0.12}, "rms_displacement_along_one_axis_at_0_K_Å": {"Pb": 0.039, "Zn": 0.043, "W": 0.031, "P": 0.043, "O": 0.064}, "rms_displacement_by_axis_at_298_K_Å": {"Pb": {"c": 0.113, "perpendicular to c": 0.121}, "Zn": {"c": 0.087, "perpendicular to c": 0.097}, "W": {"c": 0.08, "perpendicular to c": 0.088}, "P": {"c": 0.079, "perpendicular to c": 0.089}, "O": {"c": 0.106, "perpendicular to c": 0.127}}}, "structure": {"cell": {"a": 8.413, "c": 5.159}, "sites": [["Pb", "3e", 0.4042, 0, 0], ["Zn", "3f", 0.7481, 0, 0.5], ["W", "1a", 0, 0, 0], ["P", "2d", "1/3", "2/3", 0.5523], ["O", "2d", "1/3", "2/3", 0.2574], ["O", "6g", 0.0901, 0.2145, 0.2143], ["O", "6g", 0.1963, 0.7207, 0.6683]], "relaxed_in": "r²SCAN", "starting_structure": "a measured one from the Crystallography Open Database"}, "ground_state": {"method": "r²SCAN", "program": "dft", "energy_above_hull_meV_per_atom": 0, "magnetic_order": "none"}, "notes_on_the_results": {"notes": ["For the interpolation, each force constant, apart from the dipoles' part, which is summed by Ewald's method, is shared among its pair's periodic images, with weights that fall as the seventh power of their distance, and the shares are then adjusted to meet Born and Huang's conditions of rotational invariance and zero stress. That leaves the modes at the superlattice's own wavevectors as they were calculated.", "The zone's boundary is listed only where a wave doubles the cell. The softest mode there has 83% of its kinetic energy on Pb and 11% on O.", "The dispersion's lines are in the reciprocal axes of the conventional cell, and run from Γ up to the wave that doubles the primitive cell. A point with * is interpolated, which is least sure for the lowest branches, and can make a real mode imaginary, or an imaginary one real. At ζ = 0 the longitudinal modes have their shift for that direction."]}, "run_times": {"this_property": ["r²SCAN single point (23 atoms, 72 k-points): 22 s on 4 vCPUs (AMD EPYC).", "r²SCAN single point, 109 runs: from 8 s (23 atoms, 72 k-points) to 38 s (46 atoms, 36 k-points) on 16 vCPUs (AMD EPYC), summing to 44 min.", "r²SCAN DFPT permittivity and Born charges with their ground state (23 atoms, 36 k-points, further k-points of its own for the field's response): 21 s on 16 vCPUs (AMD EPYC).", "phonopy, phonon spectrum and thermal properties from given force constants (23 atoms): 5 s on 4 vCPUs (AMD EPYC).", "phonopy, phonon spectrum and thermal properties from given force constants (23 atoms): 42 s on 1 vCPU (Intel Xeon).", "phonopy, phonon density of states from given force constants (23 atoms): 13 s on 1 vCPU (Intel Xeon).", "phonopy, phonon dispersion from given force constants (23 atoms): 1 s on 1 vCPU (Intel Xeon).", "Together these used 12 vCPU-hours."]}}